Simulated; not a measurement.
{"formula": "Mn5Si", "space_group": "P4/mmm", "property": "magnetic ground state among collinear orders", "method": {"name": "r²SCAN", "program": "dft", "known_error": "On metals of V to Ni other than oxides and halides in our tests, it told rightly whether a magnet has a net moment or is an antiferromagnet in 82 of 96, made strong magnets' net moments 14% too large on average, and gave moments to 13 of 22 that have no magnetic order. Its competing phases and elements may have used any of our builds. Put on one zero, their energies agreed within 0.13 meV per atom in nine of ten, but about one magnetic run in fifty ended in another state."}, "notes": ["The moments are spins alone, and a site's is that within a sphere whose radius is about 0.4 of its atom's shortest bond.", "A label such as Mn1 counts that element's sites, in the structure's order.", "Plain r²SCAN's moments in the antiferromagnetic metals that we tested were about right where the measured ones are large, but 1 to 2 μB too high where those are about 2 μB or less. Plain r²SCAN also gives moments, small or large, to many metals that have no magnetic order.", "r²SCAN's large moments on Mn made several metals' volumes over 5% too large in our tests."], "caution": "Some of these results are doubtful; see the notes after them.", "structure": {"cell": {"a": 2.691, "c": 10.801}, "sites": [["Mn", "1a", 0, 0, 0], ["Mn", "2g", 0, 0, 0.3541], ["Mn", "2h", 0.5, 0.5, 0.1806], ["Si", "1d", 0.5, 0.5, 0.5]], "relaxed_in": "r²SCAN", "starting_structure": "a calculated one from the Alexandria database"}, "values": {"magnetic_order": "antiferromagnetic", "kind_of_order_is_decided_in_this_method": false, "net_moment_μB_per_formula_unit": 0.0, "site_moments_μB": {"Mn1": [3.71, -3.71], "Mn2": [2.52, -2.52], "Mn3": [3.68, -3.68]}, "list_of_orders": [{"order": "the ground state's order (spins opposed in all of the Mn2–Mn3 pairs at 2.65 Å, all of the Mn1–Mn3 pairs at 2.81 Å and all of the Mn2–Mn2 pairs at 3.19 Å)", "energy_meV_per_magnetic_atom": -85}, {"order": "spins opposed in all of the Mn2–Mn3 pairs at 2.65 Å, all of the Mn1–Mn3 pairs at 2.81 Å and none of the Mn2–Mn2 pairs at 3.19 Å", "energy_meV_per_magnetic_atom": -67}, {"order": "spins opposed in all of the Mn2–Mn3 pairs at 2.65 Å, half of the Mn1–Mn3 pairs at 2.81 Å and all of the Mn2–Mn2 pairs at 3.19 Å", "energy_meV_per_magnetic_atom": -66}, {"order": "spins opposed in all of the Mn2–Mn3 pairs at 2.65 Å, none of the Mn1–Mn3 pairs at 2.81 Å and none of the Mn2–Mn2 pairs at 3.19 Å", "energy_meV_per_magnetic_atom": 0}]}, "ground_state": {"method": "r²SCAN", "program": "dft", "energy_above_hull_meV_per_atom": 106}, "notes_on_the_results": {"notes": ["By their coarse meshes of k-points, the list's energies can be several meV off.", "Another structure of this formula, one from Alexandria in space group Amm2, lies 62 meV per atom below the crystal.", "The magnetic order is undecided, since the lowest states are too close to rank with confidence. One of them has a net moment of 2.7 μB per formula unit, and the values are for another. Spins are opposed in all of the Mn2–Mn3 pairs at 2.67 Å and in none of the Mn1–Mn1 pairs at 2.69 Å. The spins form alternating (001) layers, 1.9 to 3.2 Å apart.", "This is the lowest state found from 40 collinear starts. The list's distances and energies, per Mn, are from rougher runs with fewer k-points, on the structure relaxed from parallel spins. With the two compared states relaxed and with the full k-points, this state lies 95 meV per Mn below the state that parallel spins led to. Some spins of a parallel start turned over by themselves, so there is no relaxed parallel state to compare with. The list leaves out further states, from −27 up."]}}